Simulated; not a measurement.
{"formula": "SrCu2GeS4", "space_group": "I-42m", "property": "Bader charges", "method": {"name": "r²SCAN, with Bader's analysis of the density", "program": "our DFT code", "known_error": "In our tests on over 100 crystals, our DFT code's and VASP's mean charges of an element differed by 0.01 e in the median, and by about 0.3 e at most, in perchlorates, where our DFT code's match a calculation with all the electrons."}, "notes": ["A Bader charge is not an oxidation state: in a salt it's usually smaller, and in an alloy it also counts how the atoms share the space.", "Our own script averages the atoms' charges, and gives any maximum of the density on a bond between two like atoms of a non-metal or metalloid to those atoms.", "The remaining notes are on the crystal's structure and ground state.", "r²SCAN puts Cu's and Ag's filled d levels too high, so such a compound's gap is typically 0.6 to 1.1 eV too narrow, and can close."], "structure": {"cell": {"a": 6.269, "c": 8.293}, "sites": [["Sr", "2a", 0, 0, 0], ["Cu", "4d", 0, 0.5, 0.25], ["Ge", "2b", 0, 0, 0.5], ["S", "8i", 0.201, 0.201, 0.3407]], "relaxed_in": "r²SCAN", "starting_structure": "a calculated one from the Materials Project"}, "values": {"mean_charges_e": {"Sr": 1.57, "Cu": 0.51, "Ge": 1.41, "S": -1.0}, "mean_basin_volumes_Å3": {"Sr": 18.7, "Cu": 15.2, "Ge": 12.3, "S": 25.4}}, "ground_state": {"method": "r²SCAN", "program": "our DFT code", "energy_above_hull_meV_per_atom": 48, "magnetic_order": "none"}, "notes_on_the_results": {"notes": ["The remaining notes are on the crystal's structure and ground state.", "The crystal lies 48 meV per atom above another structure of this formula, one from the Materials Project in space group P3_221."]}, "run_times": {"this_property": ["Our DFT code, r²SCAN single point with Bader charges (8 atoms, 6×6×6 k-mesh): 16 s on 4 vCPUs (AMD EPYC)."]}}